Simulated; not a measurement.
{"formula": "HfRhAl", "space_group": "P-62m", "property": "orbital make-up of the electronic states", "method": {"name": "r²SCAN, with Löwdin's projections of the states", "program": "our DFT code", "known_error": "In our tests on 61 crystals, our DFT code and VASP agreed within 0.05 eV on a centre and 1 point on a share nine times in ten, but another choice of orbitals often changes a share by 10 to 60% of itself, and typically moves a centre by 0.1 eV, or by 0.3 for an early metal's d and 0.7 for a metal's p."}, "notes": ["Our DFT code projects the states on free atoms' orbitals, made orthogonal by Löwdin's method, and our own script averages over energy, so counts and shares are approximate.", "A shell's centre is the mean energy of the middle 80% of its filled states, over all its element's atoms, and its marks are the means around their 10% and 90% points. Its count includes its share of the bonds, so a formally empty shell has one too.", "Energies are from the Fermi level, and states are counted down to −12 eV, or −17 for Hf 5d and Al 3p. A shell may have gaps between its marks, so its centre is a mean and needn't be a level. Weight in a distant band can pull a mark far out, and the centre too.", "Densities of states are of both spins, and are converged to about 5%, except beside narrow peaks and in dips. Those at the Fermi level are averaged over about 0.1 eV, so beside a steep edge they take in its tail.", "The rest of the states lies in shells that aren't named, such as most elements' outer s, or in no orbital, as between the atoms. Most metals' empty p shells aren't projected on, so their neighbours' counts and shares take in part of that weight.", "These states are calculated without spin–orbit coupling, which would split Hf 5d."], "caution": "The crystal's structure or ground state is in some doubt; see the notes after the results.", "structure": {"cell": {"a": 7.174, "c": 3.392}, "sites": [["Hf", "3f", 0.4035, 0, 0], ["Rh", "1a", 0, 0, 0], ["Rh", "2d", "1/3", "2/3", 0.5], ["Al", "3g", 0.7402, 0, 0.5]], "relaxed_in": "r²SCAN", "starting_structure": "a calculated one from the Open Quantum Materials Database"}, "values": {"filled_shells": {"Hf 5d": {"electrons_per_atom": 2.9, "centre_eV": -2.64, "lower_mark_eV": -5.4, "upper_mark_eV": -0.4}, "Rh 4d": {"electrons_per_atom": 8.3, "centre_eV": -3.15, "lower_mark_eV": -4.6, "upper_mark_eV": -1.5}, "Al 3p": {"electrons_per_atom": 2.2, "centre_eV": -3.12, "lower_mark_eV": -6.2, "upper_mark_eV": -0.4}}, "states_at_the_fermi_level_per_eV_per_atom": 0.52, "mean_states_per_eV_per_atom_in_ranges_from_the_fermi_level": {"−1.5 to 0 eV": 0.59, "−0.3 to 0 eV": 0.6, "0 to 0.3 eV": 0.59, "0 to 1.5 eV": 0.44}, "shares_at_the_fermi_level_percent": {"Hf 5d": 35, "Al 3p": 30, "Rh 4d": 26, "the rest": 9}, "states_at_the_fermi_level_per_eV_per_atom_of_its_element": {"Hf 5d": 0.54, "Rh 4d": 0.4, "Al 3p": 0.47}}, "ground_state": {"method": "r²SCAN", "program": "our DFT code", "energy_above_hull_meV_per_atom": 9, "magnetic_order": "none"}, "notes_on_the_results": {"notes": ["Within 1.5 eV of the Fermi level the density of states, per eV and atom and averaged over about 0.1 eV, is highest (0.80) at −0.80 eV. It stays above half of that from −1.38 to +0.38 eV. Within 1.5 eV of the Fermi level it is lowest (0.21) at +0.60 eV.", "The remaining notes are on the crystal's structure and ground state.", "The crystal lies 9 meV per atom above another structure of this formula, one from our own calculations in space group Pnma."]}, "run_times": {"this_property": ["Our DFT code, r²SCAN single point with density of states (9 atoms, 396 k-points, 2,299-point k-mesh for the density of states): 22 s on 16 vCPUs (AMD EPYC)."]}}